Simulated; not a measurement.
{"formula": "Hf2NiAl8", "space_group": "P4/mmm", "property": "Bader charges", "method": {"name": "r²SCAN, with Bader's analysis of the density", "program": "our DFT code", "known_error": "In our tests on over 100 crystals, our DFT code's and VASP's mean charges of an element differed by 0.01 e in the median, and by about 0.3 e at most, in perchlorates, where our DFT code's match a calculation with all the electrons."}, "notes": ["Sites are numbered by element in the order of the structure's list, and are given only where an element's atoms differ by 0.05 e or more.", "A Bader charge is not an oxidation state: in a salt it's usually smaller, and in an alloy it also counts how the atoms share the space.", "Our own script averages the atoms' charges, and gives any maximum of the density on a bond between two like atoms of a non-metal or metalloid to those atoms.", "Electrons between the atoms, as in an electride, count as an atom's unless the density has a maximum there.", "The values leave out spin–orbit coupling."], "structure": {"cell": {"a": 4.08, "c": 10.712}, "sites": [["Hf", "2g", 0, 0, 0.3144], ["Ni", "1a", 0, 0, 0], ["Al", "2e", 0, 0.5, 0.5], ["Al", "2h", 0.5, 0.5, 0.3075], ["Al", "4i", 0, 0.5, 0.1231]], "relaxed_in": "r²SCAN", "starting_structure": "a calculated one from the Alexandria database"}, "values": {"mean_charges_e": {"Hf": 0.77, "Ni": -3.65, "Al": 0.26}, "charges_of_unlike_sites_e": {"Al1": -0.27, "Al2": -0.27, "Al3": 0.79}, "mean_basin_volumes_Å3": {"Hf": 16.7, "Ni": 28.2, "Al": 14.6}}, "ground_state": {"method": "r²SCAN", "program": "our DFT code", "energy_above_hull_meV_per_atom": 26, "magnetic_order": "none"}, "run_times": {"this_property": ["Our DFT code, r²SCAN single point with Bader charges (11 atoms, 486 k-points): 31 s on 4 vCPUs (AMD EPYC)."]}}